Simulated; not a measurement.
{"formula": "HgMo6S8", "space_group": "R-3", "property": "relaxed structure and formation energy", "method": {"name": "r²SCAN", "program": "dft", "known_error": "On compounds other than oxides and halides in our tests, it missed measured formation enthalpies by 0.06 eV per atom and volumes by 1.6% on average. Its competing phases and elements may have used any of our builds. Put on one zero, their energies agreed within 0.13 meV per atom in nine of ten, but about one magnetic run in fifty ended in another state."}, "notes": ["A learned potential took the relaxation's first steps, and DFT finished it. No distortion of lower symmetry was looked for, except any that an order of spins or orbitals brings, so the crystal may be unstable against one.", "The values with spin–orbit coupling rest on a further run, with no atom moved. All the others leave it out.", "The hull is built from a list of measured and predicted phases of these elements, in the same method. Most of those were relaxed by a learned potential and then loosely by DFT, which in a few left the potential's cell as it was.", "In our tests the cohesive energies of 22 transition metals missed by 0.4 eV per atom on average, and a compound carries its elements' errors in proportion.", "The states at the Fermi level are averaged over about 0.1 eV.", "A label such as S1 counts that element's sites, in the structure's order.", "Our list of phases has no other structure of this formula, so none was compared.", "The relaxed crystal is itself among the listed phases, one from the Materials Project."], "values": {"formation_energy_eV_per_atom": -0.745, "energy_above_hull_meV_per_atom": 37, "cohesive_energy_eV_per_atom": 4.6, "band_gap_eV": 0.0, "states_at_fermi_level_per_eV_per_atom": 0.55, "unenhanced_sommerfeld_coefficient_mJ_per_K2_per_mol_of_atoms": 1.29, "density_g_per_cm3": 6.11, "volume_Å3_per_atom": 18.71, "magnetic_order": "none", "formation_energy_with_spin_orbit_eV_per_atom": -0.744, "band_gap_with_spin_orbit_eV": 0.0, "states_at_fermi_level_with_spin_orbit_per_eV_per_atom": 0.54, "dimensions_of_bonding": 3, "is_polar": false, "nearest_neighbours_Å": {"Hg–S": 2.41, "Mo–S": 2.41}, "neighbours": {"Hg": "2 S at 2.41 Å (180° apart) [6 more S at 3.28 Å]", "Mo": "5 S at 2.41 to 2.50 Å and 5 Mo (2 at 2.72, 2 at 2.74 and 1 at 3.29 Å)", "S1": "1 Hg at 2.41 Å and 3 Mo at 2.41 Å", "S2": "4 Mo at 2.42 to 2.50 Å"}, "lowest_mixture_of_other_formulas": [{"formula": "MoS2", "space_group": "P6_3/mmc", "share_of_atoms": 0.8, "formation_energy_eV_per_atom": -0.977, "structure_is_from": "the Materials Project"}, {"formula": "Mo", "share_of_atoms": 0.133}, {"formula": "Hg", "share_of_atoms": 0.067}], "energy_above_that_mixture_meV_per_atom": 37}, "structure": {"cell": {"a": 9.528, "c": 10.709}, "sites": [["Hg", "3a", 0, 0, 0], ["Mo", "18f", 0.013, 0.171, 0.395], ["S", "6c", 0, 0, 0.2246], ["S", "18f", 0.0228, 0.3856, 0.2551]], "relaxed_in": "r²SCAN", "before_relaxation": {"source": "a calculated one from the Materials Cloud three-dimensional crystals database, as copied in the data set Massive Atomic Diversity", "space_group": "R-3", "cell": {"a": 9.361, "c": 10.649}, "sites": [["Hg", "3a", 0, 0, 0], ["Mo", "18f", 0.016, 0.1761, 0.3933], ["S", "6c", 0, 0, 0.2254], ["S", "18f", 0.0191, 0.3865, 0.2546]]}}, "notes_on_the_results": {"notes": ["Through its 5 S, Mo shares edges with 5 Mo, and corners with 4 Mo (Mo–S–Mo 131 to 134°). That count leaves out Hg.", "The formation energy is relative to solid Hg, bcc Mo and orthorhombic S₈.", "No lower state came from starting with parallel or opposed spins."]}, "run_times": {"relaxation_and_ground_state": ["r²SCAN single point, 2 runs (15 atoms): 14 s (128 k-points, light settings) and 20 s (54 k-points, spin-polarised) on 4 vCPUs (AMD EPYC).", "r²SCAN single point, 9 runs: from 9 s to 23 s (both of those: 15 atoms, 128 k-points, spin-polarised, light settings) on 16 vCPUs (AMD EPYC), summing to 1.8 min.", "r²SCAN relaxation (15 atoms, 128 k-points, 6 steps): 13 s on 16 vCPUs (AMD EPYC).", "r²SCAN single point with band energies (15 atoms, 160 k-points, bands at 148 k-points): 14 s on 16 vCPUs (AMD EPYC).", "r²SCAN single point with density of states (15 atoms, 81 k-points, 648-point k-mesh for the density of states): 10 s on 16 vCPUs (AMD EPYC).", "r²SCAN+SOC single point with density of states (15 atoms, 81 k-points, 648-point k-mesh for the density of states): 34 s on 16 vCPUs (AMD EPYC).", "Together these used 51 vCPU-minutes."]}}